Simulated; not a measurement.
{"formula": "FeGa3", "space_group": "P4_2/mnm", "property": "a calculation that gave no result", "of": "the gap in a hybrid that is tuned to an exact condition in this crystal", "method": {"name": "an optimally tuned hybrid, starting from the crystal as relaxed in r²SCAN", "program": "Our DFT code; Quantum ESPRESSO 7.5 and the patched development version 8.0dev_s227 for the tuning; Wannier90 4.0.3", "in_general": "It is a PBE-based variant of Wing et al.'s hybrid (arXiv:2012.03278). Exact exchange has a share 1/ε∞ at long range. At short range it is tuned until removing an electron from a valence Wannier function costs its level's depth. Elements beyond Ni bring spin–orbit coupling. On 16 simple solids' measured cells, ours missed measured gaps by 0.13 eV on average, 0.4 at worst, allowing for omitted zero-point motion. Quantum ESPRESSO gives the energies, Wannier90 the function, pydefect the images' term and our DFT code the bands. Our own scripts find the share and the function's level and spread, and take spin–orbit coupling and off-mesh edges from a simpler hybrid."}, "notes": ["Its times may leave out other runs that it had begun."], "structure": {"cell": {"a": 6.185, "c": 6.495}, "sites": [["Fe", "4f", 0.157, 0.157, 0], ["Ga", "4c", 0, 0.5, 0], ["Ga", "8j", 0.3447, 0.3447, 0.2637]], "relaxed_in": "r²SCAN", "starting_structure": "a measured one from the Crystallography Open Database"}, "notes_on_the_results": {"notes": ["The tuning's runs at two shares of exact exchange don't fit together, so it isn't settled."]}, "run_times": {"this_calculation": ["Quantum ESPRESSO and Wannier90, range-separated hybrid ΔSCF removal energy of a Wannier function, from a neutral and a charged supercell, with its SCF unconverged (reduced cutoffs): 9.0 min on 16 vCPUs (Intel Xeon).", "Quantum ESPRESSO and Wannier90, range-separated hybrid ΔSCF removal energy of a Wannier function, from a neutral and a charged supercell, 2 runs (64 atoms, 1 k-point, reduced cutoffs): 23 min to 4.1 h each on 16 vCPUs (Intel Xeon).", "pydefect, image-charge correction: 2 s on 4 vCPUs (AMD EPYC)."]}}